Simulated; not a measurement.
{"formula": "C4H6CoO6", "space_group": "P2_1/c", "property": "band gap and magnetic moments under pressure", "method": {"name": "r²SCAN+U+rVV10 (U = 2.3 eV on Co), from cells of slightly less and more volume with the shape and atoms relaxed, at 0 K", "program": "dft", "known_error": "In our tests of r²SCAN on nine mostly stiff crystals without moments, the gap's dE/d ln V was on average 1.0 eV from the measured one and its dE/dP 7 meV per GPa, though a soft crystal's error per GPa can be many times that, and those tests say nothing of a magnet's slopes."}, "notes": ["Its molecules, chains or layers are only weakly bound to one another, so the modulus, and any slope per GPa, is rough.", "The remaining notes are on the crystal's structure and ground state.", "In our tests on oxides, the gap in r²SCAN with a U missed measured ones by 0.5 eV on average, and was about as often too wide as too narrow.", "r²SCAN+U+rVV10 can choose the wrong magnetic order, or give one to a crystal that really has none."], "caution": "Some of these results are doubtful; see the notes after them.", "values": {"gap_slope_with_pressure_meV_per_GPa": -18.4, "gap_slope_with_log_volume_eV": 0.19, "least_direct_gap_slope_with_log_volume_eV": 0.16, "log_moment_slope_with_log_volume": 0.02, "hydrostatic_bulk_modulus_GPa": 10.5}, "structure": {"cell": {"a": 5.045, "b": 6.822, "c": 9.13, "beta": 109.6}, "sites": [["Co", "2a", 0, 0, 0], ["H", "4e", 0.2199, -0.0061, 0.4122], ["H", "4e", 0.3447, 0.1882, 0.3231], ["H", "4e", 0.473, 0.2032, 0.0675], ["C", "4e", 0.0966, 0.6957, 0.2144], ["C", "4e", 0.203, 0.1512, 0.3871], ["O", "4e", 0.1959, 0.6125, 0.3453], ["O", "4e", 0.2386, 0.6855, 0.6655], ["O", "4e", 0.2709, 0.2401, 0.0282]], "relaxed_in": "r²SCAN+U+rVV10 (U = 2.3 eV on Co)", "starting_structure": "a measured one from the Crystallography Open Database"}, "ground_state": {"method": "r²SCAN+U+rVV10", "program": "dft", "energy_above_hull_meV_per_atom": 152, "band_gap_eV": 3.62, "magnetic_order": "antiferromagnetic"}, "notes_on_the_results": {"notes": ["With 2% less and more volume (steps of 0.02 in ln V), and the shape and atoms relaxed, in the same magnetic order, the pressure changes by +0.24 and −0.18 GPa, which is a bulk modulus of 10.5 GPa. Each 1% of volume changes a by 0.25%, b by 0.72% and c by 0.08%, and the angles too.", "The r²SCAN+U+rVV10 gap changes by −3 meV when squeezed and by +4 meV when stretched, so dE/d ln V is 0.19 eV and dE/dP is −18.4 meV per GPa.", "The least direct gap changes by −3 meV when squeezed and by +3 meV when stretched, so its dE/d ln V is 0.16 eV and its dE/dP is −15.5 meV per GPa.", "The integral of the spin density's size, which is 0.18 μB per atom, changes by −0.04% when squeezed and by +0.04% when stretched, so d ln m/d ln V is 0.02.", "A slope of under 1 eV in the volume is within the method's error, so even its sign is unsure.", "The remaining notes are on the crystal's structure and ground state.", "The crystal's relaxation moved far from the starting structure.", "Its volume ends 13% smaller and its cell's b ends 13% shorter than in the measured structure from which it began. The calculation leaves out thermal and zero-point expansion."]}, "run_times": {"this_property": ["r²SCAN+U+rVV10 relaxation in a fixed cell, 9 runs (34 atoms, 140 k-points, spin-polarised): from 53 s (2 steps) to 3.2 min (8 steps) on 16 vCPUs (AMD EPYC), summing to 19 min.", "r²SCAN+U+rVV10 single point with band energies, 3 runs (34 atoms, 140 k-points, bands at 85 k-points, spin-polarised): 50 to 60 s each on 16 vCPUs, summing to 2.7 min.", "Together these used 5.8 vCPU-hours."]}}